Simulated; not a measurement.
{"formula": "TiMnRhSi", "space_group": "F-43m", "property": "lattice thermal conductivity", "of": {"temperature_K": 300}, "method": {"name": "the phonons' Boltzmann equation with three-phonon, four-phonon and isotope scattering, and wave-like tunnelling between branches, on forces from r²SCAN", "program": "The DFT code, phono3py 4.13 and FourPhonon 1.3, with our own scripts for the force constants", "known_error": "In our test of r²SCAN near 300 K on 44 crystals that are bonded in three dimensions, it lay typically 13% above single crystals' measured values and 50% above polycrystals', and one in ten was off by a factor of 2."}, "notes": ["The conductivity is a mean over directions, for the perfect lattice as it is at 0 K, whether or not that survives to this temperature.", "The force constants were fitted to the forces in 84 randomly displaced supercells, with Born charges found by perturbation theory with r²SCAN.", "The strongest bonds set the cubic forces' share, which says little of a loosely held atom.", "The carriers' medians are weighted by the heat that each mode carries, and that of the free path needn't be the product of the other two. These medians follow whichever modes still carry the heat, so more scattering can raise them.", "Branches are counted from the lowest at each wavevector.", "The phonons' mesh has 3,375 wavevectors, and a listed mode's share of the heat is that of all its equivalent wavevectors together. The modes nearest Γ also stand for the longer waves that the mesh misses, so their shares, and those of the lowest frequencies, depend on the mesh.", "Tunnelling between branches is in the conductivity, and is left out of the shares of the heat and of the medians.", "The grains' walls are taken to scatter every phonon.", "The crystal is taken as perfectly ordered, and any mixing of its elements on one kind of site, as in a solid solution, would usually lower the conductivity, and greatly if their masses differ widely.", "Wavevectors q are in the reciprocal axes of the conventional cell.", "The remaining notes are on the crystal's structure and ground state.", "In an intermetallic compound, boride, carbide or silicide of a transition metal, the gap in r²SCAN can be too wide as well as too narrow."], "structure": {"cell": {"a": 5.856}, "sites": [["Ti", "4a", 0, 0, 0], ["Mn", "4c", 0.25, 0.25, 0.25], ["Rh", "4d", 0.75, 0.75, 0.75], ["Si", "4b", 0.5, 0.5, 0.5]], "relaxed_in": "r²SCAN", "starting_structure": "a calculated one from the Open Quantum Materials Database"}, "values": {"conductivity_W_per_m_K": 26, "isotopically_pure_conductivity_W_per_m_K": 27, "conductivity_in_100_nm_grains_W_per_m_K": 17, "frequency_below_which_heat_is_carried_in_100_nm_grains_cm-1": {"50%": 153, "90%": 284}, "percent_of_heat_by_the_lowest_three_branches_in_100_nm_grains": 68, "lattice_thermal_diffusivity_mm2_per_s": 8.9, "isochoric_heat_capacity_MJ_per_m3_K": 2.89, "heat_carriers": {"median_free_path_nm": 34, "median_speed_km_per_s": 3.2, "median_lifetime_ps": 13, "percent_of_heat_capacity_that_carries_half_the_heat": 4.2}, "frequency_below_which_heat_is_carried_cm-1": {"50%": 137, "90%": 272}, "percent_of_heat_by_frequency_cm-1": {"0 to 50": 11, "50 to 100": 20, "100 to 150": 27, "150 to 200": 18, "200 to 250": 7, "250 to 300": 12, "over 300": 4}, "percent_of_heat_by_branch": {"1": 21, "2": 23, "3": 32, "4": 3, "5": 5, "6": 5, "7 to 12": 11}, "modes_that_carry_the_most_heat": [{"branch": 3, "at": "q = (1/15, 1/15, 1/15)", "equivalent_wavevectors": 8, "frequency_cm-1": 47, "speed_km_per_s": 7.1, "lifetime_ps": 57, "percent_of_heat": 3.9}, {"branch": 3, "at": "q = (2/15, 0, 0)", "equivalent_wavevectors": 6, "frequency_cm-1": 57, "speed_km_per_s": 7.3, "lifetime_ps": 53, "percent_of_heat": 2.7}, {"branch": 3, "at": "q = (1/5, 1/15, 1/15)", "equivalent_wavevectors": 24, "frequency_cm-1": 91, "speed_km_per_s": 6.8, "lifetime_ps": 16, "percent_of_heat": 2.2}, {"branch": 2, "at": "q = (1/15, 1/15, 1/15)", "equivalent_wavevectors": 8, "frequency_cm-1": 28, "speed_km_per_s": 4.2, "lifetime_ps": 82, "percent_of_heat": 2.0}, {"branch": 1, "at": "q = (1/15, 1/15, 1/15)", "equivalent_wavevectors": 8, "frequency_cm-1": 28, "speed_km_per_s": 4.2, "lifetime_ps": 82, "percent_of_heat": 2.0}, {"branch": 3, "at": "q = (1/3, 1/5, 1/15)", "equivalent_wavevectors": 48, "frequency_cm-1": 150, "speed_km_per_s": 5.2, "lifetime_ps": 13, "percent_of_heat": 1.8}, {"branch": 3, "at": "q = (2/15, 2/15, 0)", "equivalent_wavevectors": 12, "frequency_cm-1": 77, "speed_km_per_s": 6.9, "lifetime_ps": 21, "percent_of_heat": 1.6}, {"branch": 3, "at": "q = (4/15, 2/15, 0)", "equivalent_wavevectors": 24, "frequency_cm-1": 119, "speed_km_per_s": 6.2, "lifetime_ps": 16, "percent_of_heat": 1.6}], "heat_capacity_weighted_anharmonic_linewidth_percent_of_frequency": 0.3, "cubic_forces_at_classical_thermal_displacements_percent_of_harmonic": 10, "four_phonon_percent_of_heat_carrying_phonons_scattering": 5, "tunnelling_percent_of_conductivity": 1}, "ground_state": {"method": "r²SCAN", "program": "dft", "energy_above_hull_meV_per_atom": 65, "magnetic_order": "none"}, "notes_on_the_results": {"notes": ["The conductivity would be 7% higher without four-phonon scattering, and 2% lower in the relaxation-time approximation.", "Our own correction for the longest sound waves, which phono3py's mesh samples poorly, gives 6% of the conductivity.", "By the fitted force constants, the lowest optical mode at Γ is 272 cm⁻¹, with 50% of its kinetic energy on Rh, 36% on Ti and 11% on Si; and the lowest mode of the waves that double the cell, at L, is 153 cm⁻¹, moving the atoms mostly across the wavevector, with 72% of its kinetic energy on Rh and 21% on Ti. A mode can be low because its atoms are heavy, so these shares needn't show which atom is held most loosely.", "A separate calculation of its harmonic spectrum, by frozen waves, found no imaginary mode at its own wavevectors."]}, "run_times": {"this_property": ["Drawing of randomly displaced supercells: 1 s on 4 vCPUs (AMD EPYC).", "r²SCAN single point, 84 runs: from 12 s (20 atoms, 16 k-points) to 40 s (32 atoms, 18 k-points) on 4 vCPUs (AMD EPYC), summing to 33 min.", "r²SCAN single point, 4 runs (32 atoms): from 16 s (36 k-points) to 31 s (48 k-points) on 16 vCPUs (AMD EPYC), summing to 85 s.", "r²SCAN DFPT permittivity and Born charges with their ground state (4 atoms, 432 k-points, further k-points of its own for the field's response): 9 s on 4 vCPUs (AMD EPYC).", "phono3py and FourPhonon, phonon Boltzmann transport with three-phonon scattering and randomly sampled four-phonon processes, after a fit of force constants to given forces (4 atoms, 3,375 three-phonon q-points): 76 s on 16 vCPUs (Intel Xeon).", "Together these used 2.9 vCPU-hours."]}}